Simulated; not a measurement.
{"formula": "Sr5Se7", "space_group": "P-1", "property": "band gap under pressure", "method": {"name": "r²SCAN+rVV10, from cells of slightly less and more volume with the shape and atoms relaxed, at 0 K", "program": "dft", "known_error": "In our tests of r²SCAN on nine mostly stiff crystals without moments, the gap's dE/d ln V was on average 1.0 eV from the measured one and its dE/dP 7 meV per GPa, though a soft crystal's error per GPa can be many times that."}, "notes": ["The remaining notes are on the crystal's structure and ground state.", "The gap in r²SCAN+rVV10 is typically 20 to 30% too narrow, by our tests."], "caution": "Some of these results are doubtful; see the notes after them.", "values": {"gap_slope_with_pressure_meV_per_GPa": null, "gap_slope_with_log_volume_eV": null, "least_direct_gap_slope_with_log_volume_eV": null, "hydrostatic_bulk_modulus_GPa": 36.4}, "structure": {"cell": {"a": 4.536, "b": 8.583, "c": 10.202, "alpha": 84.48, "beta": 76.47, "gamma": 77.69}, "sites": [["Sr", "1a", 0, 0, 0], ["Sr", "2i", 0.0318, 0.2476, 0.5854], ["Sr", "2i", 0.3081, 0.5711, 0.8193], ["Se", "1h", 0.5, 0.5, 0.5], ["Se", "2i", 0.1223, 0.6612, 0.125], ["Se", "2i", 0.3299, 0.1635, 0.1624], ["Se", "2i", 0.3999, 0.0128, 0.3681]], "relaxed_in": "r²SCAN+rVV10", "starting_structure": "a calculated one from the Alexandria database"}, "ground_state": {"method": "r²SCAN+rVV10", "program": "dft", "energy_above_hull_meV_per_atom": 121, "band_gap_eV": 1.87, "magnetic_order": "none"}, "notes_on_the_results": {"notes": ["With 2% less and more volume (steps of 0.02 in ln V), and the shape and atoms relaxed, the pressure changes by +0.75 and −0.70 GPa, which is a bulk modulus of 36.4 GPa. Each 1% of volume changes a by 0.32%, b by 0.25% and c by 0.42%, and the angles too.", "The r²SCAN+rVV10 gap changes by −15 meV when squeezed and by +6 meV when stretched. Those make no single slope. The squeezed side alone gives a dE/d ln V of 0.74 eV and the stretched side 0.30, and neither counts as a result.", "The least direct gap changes by −8 meV when squeezed and by −21 meV when stretched. Those make no single slope. The squeezed side alone gives a dE/d ln V of 0.40 eV and the stretched side −1.04, and neither counts as a result."]}, "run_times": {"this_property": ["r²SCAN+rVV10 relaxation in a fixed cell, 11 runs (12 atoms, 126 k-points): from 15 s (3 steps) to 64 s (5 steps) on 16 vCPUs, summing to 8.2 min.", "r²SCAN+rVV10 single point with band energies, 3 runs (12 atoms): from 9 s (30 k-points, bands at 46 k-points) to 17 s (36 k-points, bands at 47 k-points) on 16 vCPUs (Intel Xeon), summing to 40 s.", "Together these used 2.4 vCPU-hours."]}}